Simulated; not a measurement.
{"formula": "ZnFeRhO4", "space_group": "Imma", "property": "band gap and magnetic moments under pressure", "method": {"name": "r²SCAN+U (U = 2.5 eV on Fe), from cells of slightly less and more volume with the shape and atoms relaxed, at 0 K", "program": "dft", "known_error": "In our tests of r²SCAN on nine mostly stiff crystals without moments, the gap's dE/d ln V was on average 1.0 eV from the measured one and its dE/dP 7 meV per GPa, though a soft crystal's error per GPa can be many times that, and those tests say nothing of a magnet's slopes."}, "notes": ["The remaining notes are on the crystal's structure and ground state.", "In our tests on oxides, the gap in r²SCAN with a U missed measured ones by 0.5 eV on average, and was about as often too wide as too narrow.", "r²SCAN+U can choose the wrong magnetic order, or give one to a crystal that really has none."], "caution": "Some of these results are doubtful; see the notes after them.", "values": {"gap_slope_with_pressure_meV_per_GPa": -2.7, "gap_slope_with_log_volume_eV": 0.53, "least_direct_gap_slope_with_log_volume_eV": 0.43, "log_moment_slope_with_log_volume": 0.04, "hydrostatic_bulk_modulus_GPa": 192}, "structure": {"cell": {"a": 5.958, "b": 6.068, "c": 8.411}, "sites": [["Zn", "4e", 0, 0.25, 0.6312], ["Fe", "4c", 0.25, 0.25, 0.25], ["Rh", "4a", 0, 0, 0], ["O", "8h", 0, 0.0227, 0.2439], ["O", "8i", 0.2309, 0.25, 0.0084]], "relaxed_in": "r²SCAN+U (U = 2.5 eV on Fe)", "starting_structure": "a calculated one, made by putting other elements into a structure from the Materials Project or the Crystallography Open Database and relaxing it with the learned potential PET-OMat"}, "ground_state": {"method": "r²SCAN+U", "program": "dft", "energy_above_hull_meV_per_atom": 0, "band_gap_eV": 1.14, "magnetic_order": "antiferromagnetic"}, "notes_on_the_results": {"notes": ["With 2% less and more volume (steps of 0.02 in ln V), and the shape and atoms relaxed, in the same magnetic order, the pressure changes by +4.02 and −3.67 GPa, which is a bulk modulus of 192 GPa. Each 1% of volume changes a by 0.35%, b by 0.26% and c by 0.39%.", "The r²SCAN+U gap changes by −11 meV when squeezed and by +10 meV when stretched, so dE/d ln V is 0.53 eV and dE/dP is −2.7 meV per GPa.", "The least direct gap changes by −9 meV when squeezed and by +8 meV when stretched, so its dE/d ln V is 0.43 eV and its dE/dP is −2.2 meV per GPa.", "The integral of the spin density's size, which is 0.71 μB per atom, changes by −0.07% when squeezed and by +0.07% when stretched, so d ln m/d ln V is 0.04.", "A slope of under 1 eV in the volume is within the method's error, so even its sign is unsure."]}, "run_times": {"this_property": ["r²SCAN+U relaxation in a fixed cell, 7 runs (28 atoms, 147 k-points, spin-polarised): from 37 s (2 steps) to 80 s (4 steps) on 16 vCPUs (AMD EPYC), summing to 6.6 min.", "r²SCAN+U single point with band energies, 3 runs (28 atoms, 147 k-points, bands at 41 k-points, spin-polarised): 31 to 33 s each on 16 vCPUs (AMD EPYC), summing to 97 s.", "Together these used 2.2 vCPU-hours."]}}